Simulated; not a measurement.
{"formula": "Y8PtP3Se4", "space_group": "R-3m", "property": "orbital make-up of the electronic states", "method": {"name": "r²SCAN, with Löwdin's projections of the states", "program": "our DFT code", "known_error": "In our tests on 61 crystals, our DFT code and VASP agreed within 0.05 eV on a centre and 1 point on a share nine times in ten, but another choice of orbitals often changes a share by 10 to 60% of itself, and typically moves a centre by 0.1 eV, or by 0.3 for an early metal's d and 0.7 for a metal's p."}, "notes": ["Our DFT code projects the states on free atoms' orbitals, made orthogonal by Löwdin's method, and our own script averages over energy, so counts and shares are approximate.", "A shell's centre is the mean energy of the middle 80% of its filled states, over all its element's atoms, and its marks are the means around their 10% and 90% points. Its count includes its share of the bonds, so a formally empty shell has one too.", "Energies are from the Fermi level, and states are counted down to −12 eV, or −17 for Y 4d, P 3p and Se 4p. A shell may have gaps between its marks, so its centre is a mean and needn't be a level. Weight in a distant band can pull a mark far out, and the centre too.", "Densities of states are of both spins, and are converged to about 5%, except beside narrow peaks and in dips. Those at the Fermi level are averaged over about 0.1 eV, so beside a steep edge they take in its tail.", "The rest of the states lies in shells that aren't named, such as most elements' outer s, or in no orbital, as between the atoms. Most metals' empty p shells aren't projected on, so their neighbours' counts and shares take in part of that weight.", "The d shell of Y is wide enough to take in part of the neighbours' states, so its weight in the filled states and at the Fermi level can be too high.", "These states are calculated without spin–orbit coupling, which would split Pt 5d and Se 4p."], "values": {"filled_shells": {"Y 4d": {"electrons_per_atom": 2.0, "centre_eV": null, "lower_mark_eV": null, "upper_mark_eV": -0.3}, "Pt 5d": {"electrons_per_atom": 9.0, "centre_eV": -3.73, "lower_mark_eV": -4.3, "upper_mark_eV": -2.9}, "P 3p": {"electrons_per_atom": 4.0, "centre_eV": -3.21, "lower_mark_eV": -4.6, "upper_mark_eV": -2.5}, "Se 4p": {"electrons_per_atom": 4.7, "centre_eV": -4.57, "lower_mark_eV": -5.6, "upper_mark_eV": -3.2}}, "states_at_the_fermi_level_per_eV_per_atom": 0.58, "mean_states_per_eV_per_atom_in_ranges_from_the_fermi_level": {"−1.5 to 0 eV": 0.21, "−0.3 to 0 eV": 0.47, "0 to 0.3 eV": 0.49, "0 to 1.5 eV": 0.45}, "shares_at_the_fermi_level_percent": {"Y 4d": 80, "Se 4p": 4, "P 3p": 3, "Pt 5d": 1, "the rest": 11}, "states_at_the_fermi_level_per_eV_per_atom_of_its_element": {"Y 4d": 0.93, "Pt 5d": 0.13, "P 3p": 0.1, "Se 4p": 0.091}}, "structure": {"cell": {"a": 8.091, "c": 20.094}, "sites": [["Y", "6c", 0, 0, 0.2571], ["Y", "18h", 0.1663, 0.8337, 0.5891], ["Pt", "3a", 0, 0, 0], ["P", "9e", 0.5, 0, 0], ["Se", "3b", 0, 0, 0.5], ["Se", "9d", 0.5, 0, 0.5]], "relaxed_in": "r²SCAN", "starting_structure": "a calculated one from the Alexandria database"}, "ground_state": {"method": "r²SCAN", "program": "our DFT code", "energy_above_hull_meV_per_atom": 40, "magnetic_order": "none"}, "notes_on_the_results": {"notes": ["Part of Y 4d lies far down, among the s bands, which pull its lower mark down to −9.0 eV, and can pull its centre too, which comes out at −3.38 eV, so neither is given as a value.", "Within 1.5 eV of the Fermi level the density of states, per eV and atom and averaged over about 0.1 eV, is highest (0.60) at +0.05 eV. It stays above half of that from −0.62 to +0.28 eV. Unaveraged, it is under 0.002, as in a gap or a very light band, from about −2.07 to −0.82 eV."]}, "run_times": {"this_property": ["Our DFT code, r²SCAN single point with density of states (16 atoms, 6×6×6 k-mesh, 10×10×10 k-mesh for the density of states): 45 s on 16 vCPUs (AMD EPYC)."]}}